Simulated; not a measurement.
{"formula": "CoRhS4", "space_group": "P2_1/c", "property": "magnetic moments under pressure", "method": {"name": "r²SCAN, from cells of slightly less and more volume with the shape and atoms relaxed, at 0 K", "program": "dft", "known_error": "In our tests of r²SCAN on three strongly magnetic metals, the net moment's fall with pressure was within 12% of the measured one in two of them, but three times too small in YFe₂, and in 29 crystals whose d ln m/d ln V was 1 or more, another meta-GGA found no magnetic order in half, and typically differed by a factor of two in the rest."}, "notes": ["The remaining notes are on the crystal's structure and ground state.", "Without a U, r²SCAN can turn an insulating sulfide or selenide with moments into a metal, as r²SCAN did GaV₄S₈ in our tests, though most such metals had no gap in HSE06 either.", "r²SCAN can give a metal moments that are too large, or that the real one lacks, and can choose the wrong order."], "structure": {"cell": {"a": 5.673, "b": 5.636, "c": 5.643, "beta": 90.05}, "sites": [["Co", "2a", 0, 0, 0], ["Rh", "2d", 0.5, 0, 0.5], ["S", "4e", 0.103, 0.1089, 0.6099], ["S", "4e", 0.3878, 0.6071, 0.6069]], "relaxed_in": "r²SCAN", "starting_structure": "a calculated one from the Materials Project"}, "values": {"log_moment_slope_with_log_volume": 0.15, "hydrostatic_bulk_modulus_GPa": 125}, "ground_state": {"method": "r²SCAN", "program": "dft", "energy_above_hull_meV_per_atom": 6, "magnetic_order": "ferromagnetic"}, "notes_on_the_results": {"notes": ["With 2% less and more volume (steps of 0.02 in ln V), and the shape and atoms relaxed, in the same magnetic order, the pressure changes by +2.60 and −2.38 GPa, which is a bulk modulus of 125 GPa. Each 1% of volume changes a by 0.35%, b by 0.33% and c by 0.32%, and the angles too.", "The integral of the spin density's size, which is 0.37 μB per atom, changes by −0.32% when squeezed and by +0.27% when stretched, so d ln m/d ln V is 0.15. The net moment changes by −0.001 and 0.000 μB per formula unit."]}, "run_times": {"this_property": ["r²SCAN relaxation in a fixed cell, 7 runs (12 atoms, 490 k-points, spin-polarised): from 28 s (2 steps) to 61 s (3 steps) on 16 vCPUs, summing to 4.8 min."]}}